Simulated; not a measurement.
{"formula": "La2GaGe6", "space_group": "C2/m", "property": "electric field gradients and quadrupole couplings", "method": {"name": "r²SCAN", "program": "dft", "known_error": "In our tests on 74 crystals, 83 quadrupole couplings of various elements lay typically 10% from the measured ones, and within 25% four times in five, though small ones can be far off."}, "notes": ["The gradients are for atoms at rest. Vzz is the tensor's principal value of largest size. A coupling is the size of eQVzz/h, for the isotope's tabulated quadrupole moment Q (Stone, IAEA, INDC(NDS)-0833, 2021). A site's number counts its element's sites in the structure's order."], "caution": "Some of these results are doubtful; see the notes after them.", "values": {"sites": {"La": {"Vzz_1e21_V_per_m2": -4.3, "asymmetry": 0.95, "isotope": "139La", "quadrupole_coupling_size_MHz": 21.4, "highest_NQR_line_MHz": 4.15}, "Ga": {"Vzz_1e21_V_per_m2": -3.97, "asymmetry": 0.31, "Vzz_axis": "along a", "isotope": "69Ga", "quadrupole_coupling_size_MHz": 16.4, "highest_NQR_line_MHz": 8.34}, "Ge1": {"Vzz_1e21_V_per_m2": -5.21, "asymmetry": 0.07, "isotope": "73Ge", "quadrupole_coupling_size_MHz": 24.7, "highest_NQR_line_MHz": 4.12}, "Ge2": {"Vzz_1e21_V_per_m2": -12.2, "asymmetry": 0.47, "isotope": "73Ge", "quadrupole_coupling_size_MHz": 57.6, "highest_NQR_line_MHz": 9.43}, "Ge3": {"Vzz_1e21_V_per_m2": -12.5, "asymmetry": 0.54, "isotope": "73Ge", "quadrupole_coupling_size_MHz": 59.3, "highest_NQR_line_MHz": 9.65}, "Ge4": {"Vzz_1e21_V_per_m2": -4.72, "asymmetry": 0.04, "isotope": "73Ge", "quadrupole_coupling_size_MHz": 22.4, "highest_NQR_line_MHz": 3.73}, "Ge5": {"Vzz_1e21_V_per_m2": -6.36, "asymmetry": 0.25, "isotope": "73Ge", "quadrupole_coupling_size_MHz": 30.1, "highest_NQR_line_MHz": 5.0}}}, "structure": {"cell": {"a": 8.33, "b": 8.987, "c": 10.87, "beta": 101.28}, "sites": [["La", "8j", 0.0851, 0.2481, 0.3346], ["Ga", "4i", 0.1996, 0, 0.8032], ["Ge", "4i", 0.0697, 0, 0.1114], ["Ge", "4i", 0.1467, 0, 0.5625], ["Ge", "4i", 0.3618, 0, 0.4207], ["Ge", "4i", 0.4878, 0, 0.1118], ["Ge", "8j", 0.221, 0.2882, 0.888]], "relaxed_in": "r²SCAN", "starting_structure": "a guess, made by putting other elements into a known structure and scaling its cell"}, "ground_state": {"method": "r²SCAN", "program": "dft", "energy_above_hull_meV_per_atom": 32, "magnetic_order": "none"}, "notes_on_the_results": {"notes": ["By Löwdin's projections, Ga's p orbital along the axis of Vzz holds 0.73 electrons, and the two across it 0.65 each on average. These counts move charge from anions to cations, so they compare only between sites with like neighbours, and to about 0.03 electron. In our tests an imbalance of under 0.2 electron followed the gradient poorly.", "At La, Ge1, Ge2, Ge3, Ge4 and Ge5, a coarser mesh of k-points may change the gradient by up to a quarter, or by 0.04 × 10²¹ V/m² where it is small.", "Where the asymmetry is near 1, Vzz's sign and axis say little."]}, "run_times": {"this_property": ["r²SCAN single point with electric field gradients, 2 runs (18 atoms): 43 s (240 k-points) and 71 s (540 k-points) on 16 vCPUs (Intel Xeon).", "r²SCAN single point (18 atoms, 240 k-points): 59 s on 16 vCPUs (Intel Xeon).", "Together these used 46 vCPU-minutes."]}}